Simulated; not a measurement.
{"material": "amorphous Ge₁₅S₆₈Te₁₇", "family": "selector and phase-change alloys", "design": {"base": "S", "second": "Te", "second_percent": 17, "third": "Ge", "third_percent": 15, "fourth": null, "fourth_percent": 0}, "nominal_atomic_percent": {"Ge": 15.0, "S": 68.0, "Te": 17.0}, "method": "One cell of this glass, which learned potentials quenched from the melt and DFT then relaxed. One cell's values scatter about the glass's. The melts were cooled under a load, which was chosen to bring six trial glasses near their measured densities. So fast a quench leaves more disorder than a real glass has, and the composition may really crystallise or unmix. VASP then calculated the cells in r²SCAN+rVV10 at one k-point, without spin. A cell counts as relaxed if no force is over 0.15 eV/Å. A learned potential proposes how the ions follow a strain or a field, and directions in which it slides are pinned. That can leave one cell's modulus a fifth too high. The moduli are Voigt's averages, an upper bound. Neighbours are counted within 0.4 Å of the sum of their covalent radii but not across four-membered rings, and their means are over the atoms. The mean bond length averages each kind of bond's median. The formation energy is from the elements' crystals and molecules, whose runs had their own cutoff and k-meshes, with no correction. The electrons' responses are plain r²SCAN's. The spectrum is of independent electrons on a finer mesh, with the empty bands raised by HSE06's shift. Tauc's line is fitted where α is 100,000 to 400,000 per cm. The index is at 1550 nm, from that spectrum alone. The index leaves out the defects' absorption, below the Tauc gap or under 0.25 eV in r²SCAN. A nearly gapless cell's index can be a fifth from the others'.", "check_against_measurements": {"summary": "Against measurements on chalcogenide films and glasses, this method's mean error, and its root-mean-square error in a change, were: density 3% low and 4% (32 cases, and 1 with no value); Young's modulus 14% low and 20% (32 cases); index 7% high and 11% (18 cases); dielectric constant κ 4% high and 24% (8 cases, and 2 with no value); Tauc gap 22% low and 29% (27 cases). Over amorphous materials of all sorts, they were 1% high and 2% for 50 bond lengths, and 1% high and 13% for 53 coordination numbers. Between like materials the Tauc gap did no better than predicting no change. There were too few cases to judge dielectric constant κ. No formation energy or thermal conductivity was compared.", "properties": {"density": {"bar": "met", "least_change_taken_as_resolved": "10%"}, "Young's modulus": {"bar": "missed, with an error in a change of 20%, against a bar of 13% and 44% for predicting no change", "least_change_taken_as_resolved": "22%"}, "refractive index": {"bar": "missed, with an error in a change of 11%, against a bar of 3.5% and 22% for predicting no change", "least_change_taken_as_resolved": "13%"}, "mean bond length": {"bar": "missed, with an error in a change of 2.7% among films, against a bar of 2% and 22% for predicting no change", "least_change_taken_as_resolved": "4%"}, "mean coordination number": {"bar": "missed, with an error in a change of 13% (15% among films), against a bar of 10% and 69% for predicting no change", "least_change_taken_as_resolved": "17%"}}, "failed": {"Tauc gap, between like materials": "an error in a change of 29%, against a bar of 9% and 24% for predicting no change"}}, "atoms_in_the_cell": {"Ge": 15, "S": 68, "Te": 17}, "density_g_per_cm3": 3.109, "youngs_modulus_gpa": 13.075, "mean_coordination": 2.36, "mean_bond_length_angstrom": 2.277, "formation_energy_ev_per_atom": -0.075, "static_dielectric_constant": 8.565, "refractive_index": 2.405, "tauc_gap_ev": 1.452, "bulk_modulus_gpa": 10.551, "shear_modulus_gpa": 5.054, "electronic_dielectric_constant": 5.61, "hse06_gap_between_levels_at_gamma_ev": 1.523, "failures": [], "structure_from_the_learned_potential": {"cubic_cell_side_angstrom": 14.089, "positions_angstrom": {"Ge": [[5.781, 10.223, 11.448], [12.541, 13.563, 5.085], [13.143, 11.576, 11.265], [10.017, 4.817, 7.95], [7.908, 6.1, 2.461], [7.795, 12.883, 12.533], [0.641, 4.303, 4.749], [1.213, 1.432, 5.334], [13.647, 11.929, 7.928], [3.863, 9.109, 9.436], [9.067, 4.064, 4.769], [9.205, 0.375, 5.066], [13.596, 10.255, 4.894], [14.012, 7.051, 4.121], [4.389, 1.475, 6.496]], "S": [[8.716, 0.282, 11.14], [9.077, 9.167, 2.356], [9.978, 3.717, 2.755], [4.595, 11.251, 3.932], [11.65, 4.24, 0.141], [8.821, 8.442, 7.939], [12.111, 13.011, 12.632], [11.834, 11.549, 4.464], [10.849, 4.617, 5.905], [6.622, 5.652, 11.84], [13.203, 5.137, 3.351], [12.025, 2.295, 9.104], [11.194, 0.996, 4.205], [2.207, 3.647, 11.667], [5.899, 8.491, 10.035], [13.06, 3.781, 10.073], [4.772, 12.396, 2.219], [0.399, 13.868, 4.069], [14.02, 9.731, 12.233], [7.5, 5.621, 4.637], [0.979, 4.928, 0.414], [3.972, 9.671, 7.278], [5.784, 9.631, 13.585], [4.521, 7.672, 4.471], [7.945, 2.266, 5.494], [0.573, 12.44, 9.848], [4.339, 3.729, 6.644], [2.145, 2.898, 3.897], [9.847, 7.263, 2.478], [2.845, 12.821, 1.682], [1.018, 5.119, 12.454], [12.583, 8.308, 5.268], [3.598, 3.698, 8.569], [9.018, 12.622, 0.276], [4.771, 0.684, 4.444], [6.233, 6.882, 1.412], [1.096, 9.974, 3.32], [5.545, 2.804, 13.542], [3.755, 10.955, 10.727], [2.405, 7.458, 9.741], [5.208, 3.549, 9.798], [12.884, 13.891, 7.259], [9.414, 13.83, 7.151], [5.633, 13.23, 13.07], [13.539, 8.33, 10.8], [0.917, 10.977, 6.47], [11.285, 11.232, 10.059], [0.446, 8.286, 2.326], [6.807, 11.631, 6.346], [8.041, 13.196, 3.657], [8.326, 4.068, 1.577], [9.418, 7.018, 13.0], [7.868, 9.429, 3.975], [1.518, 6.217, 5.463], [11.5, 6.36, 8.77], [13.867, 2.893, 6.221], [0.685, 8.502, 9.2], [5.222, 5.573, 10.427], [1.735, 0.748, 13.081], [7.785, 11.132, 11.149], [9.138, 8.371, 9.896], [2.417, 0.547, 6.971], [12.08, 10.382, 8.363], [7.939, 5.346, 8.316], [5.853, 0.78, 8.013], [10.063, 2.908, 9.144], [13.244, 5.271, 8.672], [1.168, 1.869, 11.462]], "Te": [[3.904, 2.736, 1.219], [11.494, 2.232, 12.941], [8.996, 11.382, 7.298], [5.597, 9.201, 2.9], [5.286, 12.492, 7.98], [5.96, 2.478, 3.357], [2.458, 11.653, 13.654], [5.08, 1.138, 11.858], [8.093, 0.419, 1.583], [8.871, 6.018, 10.733], [5.612, 7.988, 6.593], [0.161, 1.21, 0.778], [11.703, 6.3, 12.956], [3.464, 9.147, 0.005], [12.956, 12.879, 0.791], [8.698, 2.186, 12.624], [3.23, 5.47, 1.206]]}}, "structure_relaxed_by_dft": {"cubic_cell_side_angstrom": 14.269, "positions_angstrom": {"Ge": [[5.858, 10.409, 11.601], [12.674, 13.634, 5.072], [13.162, 12.029, 11.314], [10.207, 4.791, 8.002], [8.103, 6.085, 2.555], [7.85, 13.088, 12.725], [0.772, 4.223, 4.766], [1.299, 1.296, 5.265], [13.701, 12.144, 7.987], [3.871, 9.319, 9.619], [9.434, 3.981, 4.755], [9.31, 0.22, 5.059], [13.846, 10.296, 5.062], [0.075, 7.046, 4.267], [4.428, 1.597, 6.401]], "S": [[8.791, 0.421, 11.45], [8.669, 9.087, 1.572], [10.335, 3.744, 2.721], [4.871, 10.888, 4.353], [11.819, 4.626, 0.036], [8.946, 8.748, 8.038], [12.245, 13.659, 12.565], [12.041, 11.542, 4.584], [11.158, 4.098, 6.09], [6.616, 5.646, 11.761], [13.476, 5.159, 3.456], [12.279, 2.438, 9.19], [11.279, 0.774, 4.083], [2.153, 3.619, 11.9], [5.919, 8.662, 10.198], [13.426, 3.979, 9.899], [5.1, 12.073, 2.67], [0.347, 13.956, 4.009], [14.045, 10.377, 12.566], [8.002, 5.665, 4.774], [0.947, 4.918, 0.468], [3.754, 9.62, 7.421], [5.808, 9.965, 13.775], [5.105, 7.263, 4.982], [8.104, 2.231, 5.283], [0.475, 12.71, 9.87], [4.043, 3.824, 6.62], [2.156, 2.761, 3.77], [9.806, 7.54, 2.325], [3.349, 12.917, 2.197], [1.055, 5.143, 12.689], [12.942, 8.298, 5.484], [3.435, 3.669, 8.593], [9.104, 12.684, 0.254], [4.948, 0.838, 4.365], [6.25, 6.658, 1.595], [1.243, 10.004, 3.571], [5.69, 2.933, 13.585], [3.883, 11.223, 10.853], [2.369, 7.773, 10.282], [5.092, 3.647, 9.751], [12.992, 14.106, 7.223], [9.474, 13.961, 7.168], [5.695, 13.537, 13.265], [13.674, 8.809, 11.243], [0.895, 11.147, 6.65], [11.326, 11.542, 10.119], [0.64, 8.343, 2.52], [6.42, 11.872, 7.331], [8.054, 13.225, 3.757], [8.618, 4.079, 1.643], [9.342, 7.119, 13.035], [7.571, 9.815, 3.082], [1.694, 6.116, 5.511], [11.657, 6.425, 8.64], [14.245, 2.783, 6.274], [0.647, 8.74, 9.645], [5.132, 5.663, 10.447], [1.63, 0.471, 12.814], [7.834, 11.382, 11.271], [9.222, 8.508, 10.007], [2.629, 0.308, 6.765], [12.112, 10.632, 8.451], [8.135, 5.424, 8.248], [6.029, 1.203, 7.895], [10.324, 3.054, 9.439], [13.418, 5.372, 8.395], [0.927, 1.967, 11.592]], "Te": [[4.094, 2.768, 1.137], [11.732, 2.553, 13.126], [8.811, 11.549, 7.552], [5.283, 8.76, 3.058], [5.38, 13.377, 8.891], [6.252, 2.545, 3.303], [2.233, 11.783, 0.23], [5.196, 1.205, 11.958], [8.233, 0.262, 1.644], [8.901, 6.147, 10.728], [5.883, 8.483, 6.892], [0.699, 0.655, 0.754], [11.663, 6.571, 12.889], [3.506, 9.415, 14.262], [12.812, 13.122, 0.537], [8.911, 2.17, 13.099], [3.172, 5.402, 1.278]]}}, "run_times": ["melt and quench on a learned NEP in LAMMPS, and an anneal on PET-MAD-S 1.6, 6 runs (100 atoms): 1,044 to 1,214 s each on 4 vCPUs (AMD EPYC).", "r²SCAN+rVV10 relaxation in VASP, 6 runs (100 atoms): 752 to 1,993 s each on 16 vCPUs (AMD EPYC, Intel Xeon).", "r²SCAN response to a field in VASP, 3 runs (100 atoms): 1,267 to 2,350 s each on 16 vCPUs (AMD EPYC, Intel Xeon).", "r²SCAN+rVV10 force constants in VASP, 3 runs (100 atoms): 550 to 746 s each on 16 vCPUs (AMD EPYC).", "r²SCAN+rVV10 elastic constants in VASP, 5 runs (100 atoms): 1,075 to 2,177 s each on 16 vCPUs (AMD EPYC).", "HSE06 levels in VASP, 4 runs (100 atoms): 177 to 268 s each on 16 vCPUs (AMD EPYC, Intel Xeon).", "r²SCAN optical spectrum in VASP, 4 runs (100 atoms): 528 to 980 s each on 16 vCPUs (AMD EPYC).", "r²SCAN response to a field in VASP, with no result: 156 s on 16 vCPUs (AMD EPYC)."]}